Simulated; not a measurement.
{"property": "core-level binding energies and their shifts (XPS)", "surface": "bare Rh(111)", "species": "SiH3(NSi2H6) (trisilylamine), after a reaction on the surface. It is split into H3NSi3 (bonded to the surface's Rh) and 6 × H (bonded to the surface's Rh). Within the adsorbate 6 Si–H bonds opened.", "structure_from": "r²SCAN+rVV10 in our DFT code relaxed it, after a search with a learned potential. That search was for the whole adsorbate and met this product on the way, so other products may lie lower, and the barrier to it wasn't calculated. In that functional it lies at -8.31 eV from the clean slab and the free adsorbate.", "series": ["Core levels of the products of the adsorption of the monoaminosilanes on bare Rh(111), changing the amino group", "Core levels of the products of the adsorption of SiH3(NSi2H6) on the close-packed faces of bare metals, changing the metal"], "slab": "The slab was cut from the bulk crystal, with 4 atomic layers. The lowest 2 are held at the bulk's places. Here its cell has 64 Rh, 3 Si, 9 H and N in all, on 0.99 nm², which makes 1.01 of the added species per nm².", "definition": "A binding energy is the energy that takes one electron out of that atom's core shell, with the other electrons relaxed and the nuclei held, as in the main line of an X-ray photoelectron spectrum (XPS). It counts from the Fermi level. For a shift from a gas, the clean face's work function is added. A shift is this line less the other, so that a positive one is a higher binding energy. Its initial-state part is the change in the depth of the shell's Kohn–Sham level without a hole, and its final-state part is the rest, which is negative where the hole is better screened. Satellites, multiplets and vibrations are left out.", "method": "Plane-wave PAW DFT in VASP 6.6.1, in r²SCAN, RPBE and PBEsol, all on that one structure, with a cutoff of 450 eV, real-space projectors, Gaussian smearing of 0.15 eV, a Γ-centred 3×3 mesh, and the Coulomb kernel cut off across the vacuum. The PAW files are Rh, Si_GW, H and N_GW. Each energy is the difference of two self-consistent total energies, with and without the hole (ΔSCF). The hole is spherical and has no spin, and the rest of the core is frozen. The runs have no spin. The electron goes to the Fermi level. Our own classical correction, for a charge and its mirror image with the calculated dipole, takes out the repulsion of the hole's periodic images. Charges are Bader's, from critic2, and count the hole's own. They're only a rough guide to a shift, since a hole makes its atom's basin swell, and the border between two atoms of one element moves easily. So a species' gain of Bader electrons overstates what the hole draws from the slab, most of all where its atom is bonded to the surface. A bond here is a distance within about 0.4 Å of the sum of two covalent radii. For H that is 0.3 Å, so a line's fragment may be named without an H that bridges to the surface.", "scale": "The calculation gives only differences, so each functional is made to match one measured line of each element, which no shift depends on: Si 2p3/2 at 107.1 eV in SiH4 gas (our estimate from the 107.3 eV that Ozaki et al., 2016 give for Si 2p, which we take for the doublet's centre); N 1s at 405.52 eV in NH3 gas (as given by Jana and Herbert, 2023); Rh 3d5/2 at 307.2 eV from the Fermi level in rhodium (as given by the X-Ray Data Booklet).", "known_errors": "Our lab check was on faces of metals, clean and with atoms or small molecules. r²SCAN missed 19 measured shifts of the substrate's own top atoms by 0.07 eV on average, or 20% of their mean size (RPBE by 0.06 eV and PBEsol by 0.06 eV), and by 0.1 at most, and had the right sign in 15 of the 15 of 0.2 eV or more. It missed 34 binding energies by 0.20 eV on average, or 0.05% (RPBE by 0.26 eV and PBEsol by 0.27 eV), and by 0.7 at most. In a change of those from one species or surface to another it missed by 0.29 eV, or 23% of the changes' mean size. That met our own marks. It had no case like this one, with such a species on this sort of substrate, so these values' errors may be larger. On the molecules by which we chose the PAW files, r²SCAN's shifts differed on average from those of all-electron PySCF, whose whole core relaxes, by 0.18 eV for Si (7%; 6 molecules; 0.11 eV in the final-state part alone) and 0.04 eV for N (1%; 8 molecules; 0.02 eV in the final-state part alone). No all-electron calculation has tested the frozen core of Rh. In tests on Al, Cu or Ru, a line moved by 0.02 eV on average and 0.07 at most with the holes twice as far apart, at the same coverage (6 holes, in PBEsol); by 0.01 eV on average and 0.02 at most with a finer k-mesh (6 holes, in PBEsol); by 0.04 eV on average and 0.14 at most with a cutoff of 600 eV and exact projectors (6 holes, in r²SCAN). At the top of a tall species the holes' distance moved one by 0.11 eV. No thicker slab of a metal was tested. No shift of a surface species from a free molecule was checked against measurements, and such a one also has the error of the face's vacuum level. The lines are for this coverage, and include the field of the species in the other cells. In three PBEsol tests outside metals, a quarter of the coverage moved a line by 0.14 to 0.37 eV, or 14 to 27% of the species' change to the vacuum level. A line also depends on its structure: bonds 0.02 Å shorter moved one molecule's Hf 4f by 0.22 eV.", "substrate": {"about": "Its own lines are of a hole in a supercell of 64 atoms of the bulk crystal, at the slab's calculated lattice. The scales' crystals have lattices of their own, so even a pure metal's line can differ a little from the one that sets its scale.", "binding_energy_eV": {"Rh 3d5/2": {"r²SCAN": 307.22, "RPBE": 307.22, "PBEsol": 307.22}}, "clean_face's_work_function_eV": {"r²SCAN": 5.14, "RPBE": 4.97, "PBEsol": 5.29}, "work_function_with_the_species_in_r²SCAN_eV": 4.83}, "lines": [{"line": "Si 2p3/2", "atom": "Si1", "which_is": "Si in H3NSi3, bonded to H and N, and to 3 Rh of the surface", "atoms_like_it_with_itself": 3, "bond_lengths_ang": {"H": [1.49], "N": [1.81], "surface Rh": [2.3, 2.3, 2.61]}, "height_over_the_clean_face's_outermost_heavy_atom_ang": 1.9, "binding_energy_eV": {"r²SCAN": 99.63, "RPBE": 99.68, "PBEsol": 99.74}, "shifts": [{"from": "free SiH3(NSi2H6)'s Si bonded to 3 H and N", "eV": {"r²SCAN": -2.39, "RPBE": -2.43, "PBEsol": -2.08}, "initial-state_part_in_r²SCAN_eV": 1.03, "final-state_part_in_r²SCAN_eV": -3.42}], "in_r²SCAN": {"bader_charge_without_and_with_the_hole_e": [2.08, 1.06], "species'_gain_of_bader_electrons_with_the_hole": 1.65, "correction_for_the_hole's_images_already_included_eV": 0.0}}, {"line": "N 1s", "atom": "N2", "which_is": "N in H3NSi3, bonded to 3 Si, and to Rh of the surface", "atoms_like_it_with_itself": 1, "bond_lengths_ang": {"Si": [1.81, 1.81, 1.81], "surface Rh": [2.2]}, "height_over_the_clean_face's_outermost_heavy_atom_ang": 2.2, "binding_energy_eV": {"r²SCAN": 397.03, "RPBE": 397.08, "PBEsol": 397.26}, "shifts": [{"from": "free SiH3(NSi2H6)'s N bonded to 3 Si", "eV": {"r²SCAN": -1.7, "RPBE": -1.75, "PBEsol": -1.46}, "initial-state_part_in_r²SCAN_eV": 1.55, "final-state_part_in_r²SCAN_eV": -3.25}], "in_r²SCAN": {"bader_charge_without_and_with_the_hole_e": [-2.09, -1.71], "species'_gain_of_bader_electrons_with_the_hole": 1.09, "correction_for_the_hole's_images_already_included_eV": 0.0}}, {"line": "Rh 3d5/2", "atom": "Rh3", "which_is": "surface Rh bonded to 9 Rh, and to N and 3 Si of the species", "atoms_like_it_with_itself": 1, "bond_lengths_ang": {"Rh": "2.64 to 2.70", "species N": [2.2], "species Si": [2.61, 2.61, 2.61]}, "height_over_the_clean_face's_outermost_heavy_atom_ang": 0.0, "binding_energy_eV": {"r²SCAN": 307.38, "RPBE": 307.36, "PBEsol": 307.33}, "shifts": [{"from": "the substrate's own line", "eV": {"r²SCAN": 0.17, "RPBE": 0.14, "PBEsol": 0.11}, "initial-state_part_in_r²SCAN_eV": -0.04, "final-state_part_in_r²SCAN_eV": 0.21}], "in_r²SCAN": {"bader_charge_without_and_with_the_hole_e": [0.01, -0.09], "correction_for_the_hole's_images_already_included_eV": 0.0}}, {"line": "Rh 3d5/2", "atom": "Rh4", "which_is": "surface Rh bonded to 2 H and 9 Rh", "atoms_like_it_with_itself": 6, "bond_lengths_ang": {"H": [1.88, 1.88], "Rh": "2.64 to 2.70"}, "height_over_the_clean_face's_outermost_heavy_atom_ang": 0.1, "binding_energy_eV": {"r²SCAN": 306.83, "RPBE": 306.83, "PBEsol": 306.81}, "shifts": [{"from": "the substrate's own line", "eV": {"r²SCAN": -0.39, "RPBE": -0.39, "PBEsol": -0.4}, "initial-state_part_in_r²SCAN_eV": -0.46, "final-state_part_in_r²SCAN_eV": 0.07}], "in_r²SCAN": {"bader_charge_without_and_with_the_hole_e": [0.05, -0.08], "range_of_the_like_atoms'_initial-state_shifts_from_this_one_eV": [-0.01, 0.06], "correction_for_the_hole's_images_already_included_eV": 0.0}}, {"line": "Rh 3d5/2", "atom": "Rh5", "which_is": "surface Rh bonded to H and 9 Rh, and to Si of the species", "atoms_like_it_with_itself": 6, "bond_lengths_ang": {"H": [1.78], "Rh": "2.66 to 2.75", "species Si": [2.3]}, "height_over_the_clean_face's_outermost_heavy_atom_ang": 0.1, "binding_energy_eV": {"r²SCAN": 307.12, "RPBE": 307.1, "PBEsol": 307.05}, "shifts": [{"from": "the substrate's own line", "eV": {"r²SCAN": -0.1, "RPBE": -0.12, "PBEsol": -0.17}, "initial-state_part_in_r²SCAN_eV": -0.4, "final-state_part_in_r²SCAN_eV": 0.3}], "in_r²SCAN": {"bader_charge_without_and_with_the_hole_e": [-0.34, -0.39], "correction_for_the_hole's_images_already_included_eV": 0.0}}], "agreement_of_the_functionals": {"shifts_whose_sign_they_agree_on": 4, "shifts_whose_sign_they_disagree_on": 0, "other_shifts_within_0.1_eV_of_zero_in_one_or_more": 1, "their_mean_span": "0.16 eV, or 16% of the shifts' mean size"}, "clean_face's_top_atoms'_binding_energies_in_r²SCAN_eV": ["Rh bonded to 9 Rh, 0.0 Å deep: 306.79", "Rh bonded to 12 Rh, 2.2 Å deep: 307.41"], "structure": {"about": "In Å, with z along the outward normal. The atoms with lines are numbered, and the rest of the species and the slab's nearest atoms follow.", "cell_ang": [[10.714, 0.0, 0.0], [-5.357, 9.279, 0.0], [0.0, 0.0, 20.0]], "atoms": ["Si1 0.00 0.00 0.00", "N2 -1.55 -0.89 0.29", "Rh3 -1.54 -0.89 -1.90", "Rh4 2.49 -3.22 -1.85", "Rh5 -0.20 -3.23 -1.78", "Si -3.10 0.00 -0.01", "H -3.66 0.33 1.34", "Si -1.55 -2.68 0.00", "H 0.56 0.32 1.34", "H -1.54 -3.32 1.34", "H 1.10 -3.99 -0.83", "H 2.46 -1.64 -0.84", "Rh -4.24 -0.89 -1.79", "Rh -2.88 -3.23 -1.78", "Rh -2.89 1.44 -1.79", "Rh 1.15 -0.89 -1.78", "Rh -0.19 1.44 -1.78", "Rh -2.88 -0.12 -4.05", "Rh 5.14 -3.22 -1.85", "Rh 3.81 -5.51 -1.85", "Rh -1.53 -2.45 -4.05", "Rh -0.19 -0.12 -4.05", "Rh 1.11 -5.55 -1.85", "Rh 3.82 -2.45 -4.04", "Rh 2.49 -4.76 -4.04", "Rh -1.54 -5.56 -1.91", "Rh 1.14 -2.44 -4.05", "Rh 3.81 -0.86 -1.85", "Rh -0.19 -4.76 -4.06", "H -5.55 -1.64 -0.84", "H -2.90 2.94 -0.84", "H -0.18 2.95 -0.84", "H -4.19 -4.00 -0.84", "Rh -0.23 -7.84 -1.91"]}, "run_times": ["the ground state of a slab in VASP, in PBEsol and then RPBE and then r²SCAN (77 atoms): 2,348 s on 16 vCPUs (AMD EPYC).", "a core hole of a slab in VASP, in PBEsol and then RPBE and then r²SCAN, 5 runs (77 atoms): 1,684 to 3,725 s each on 16 vCPUs (AMD EPYC, Intel Xeon)."]}